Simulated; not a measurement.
{"formula": "Pd2TiSn", "space_group": "Fm-3m", "property": "surface energy and work function", "of": {"face": "(1 1 1)", "termination": "half a plane of Sn, with Pd at 0.93 Å beneath it as cut"}, "method": {"name": "r²SCAN on a slab", "program": "dft", "known_error": "In our r²SCAN tests, work functions were 0.2 eV too low on average and up to 0.7 (37 faces of 16 crystals), and five elements' mean surface energies within 21% of measurement; compounds' are untested."}, "notes": ["The surface stress is rough: in our test on one face of a metal, it went from 0.8 to 1.9 N/m with the mesh and the thickness.", "The cut leaves half of one plane on each side, and a face that ends in a whole plane can have very different values.", "The cut breaks 22.4 Pd–Sn (2.78 Å), 16.8 Pd–Pd (3.21 Å), 16.8 Ti–Sn (3.21 Å) and 11.2 Pd–Ti (2.78 Å) bonds per nm², for the two new faces together.", "The slab is bare and stoichiometric. A learned potential (PET-OMat) chose its cut and starting positions, from which r²SCAN relaxed it. A reconstruction may have been missed, and no other thickness was tried.", "The values leave out spin–orbit coupling."], "structure": {"cell": {"a": 6.418}, "sites": [["Pd", "8c", 0.25, 0.25, 0.25], ["Ti", "4a", 0, 0, 0], ["Sn", "4b", 0.5, 0.5, 0.5]], "relaxed_in": "r²SCAN", "starting_structure": "a calculated one from the Materials Cloud three-dimensional crystals database, as copied in the data set Massive Atomic Diversity", "slab": {"atoms": 32, "thickness_A": 14.8, "surface_cell": {"a": 4.54, "b": 7.86, "gamma": 90.0}}}, "values": {"surface_energy_J_per_m2": 1.37, "work_function_eV": 4.77, "tensile_surface_stress_averaged_over_directions_N_per_m": 2.4, "outer_atoms_move_out_from_slab_middle_A": {"Sn": -0.26}}, "ground_state": {"method": "r²SCAN", "program": "dft", "energy_above_hull_meV_per_atom": 25, "magnetic_order": "none"}, "notes_on_the_results": {"notes": ["Another cut of this face gives 1.48 J/m², as the mean of its two sides."]}, "run_times": {"this_property": ["The learned potential PET-OMat, first guess at the structure, which DFT may not use (4 atoms): 6 s on 4 vCPUs (Intel Xeon).", "The learned potential PET-OMat, screening and relaxations of candidate slabs, 3 runs (at most 112 atoms): from 41 s (1 face) to 81 s (8 faces) on 16 vCPUs (Intel Xeon), summing to 2.8 min.", "r²SCAN relaxation in a fixed cell, 5 runs (cell with vacuum): from 19 s (16 atoms, 64 k-points, 6 steps) to 2.7 min (40 atoms, 32 k-points, 8 steps) on 16 vCPUs (AMD EPYC), summing to 5.0 min.", "r²SCAN single point, 4 runs (cell with vacuum): from 18 s (20 atoms, 144 k-points) to 61 s (40 atoms, 72 k-points) on 16 vCPUs (AMD EPYC), summing to 3.0 min.", "r²SCAN single point, 6 runs: from 22 s (4 atoms, 2,592 k-points) to 1.9 min (8 atoms, 1,512 k-points) on 4 vCPUs (AMD EPYC), summing to 6.0 min.", "Together these used 3.3 vCPU-hours.", "These runs were for 5 cuts of its faces together."]}}